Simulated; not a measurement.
{"formula": "MgTaN2", "space_group": "I4_1/amd", "property": "electron–phonon coupling and superconductivity", "method": {"name": "An attempt at harmonic phonons and their coupling to the electrons by linear response in PBEsol, with spin–orbit coupling, and then at the isotropic Eliashberg equations, with an assumed μ* of 0.13, the conventional value (arXiv:cond-mat/9604124), which we take at the phonons' root mean square energy", "program": "dft"}, "notes": ["The second relaxation has no spin–orbit coupling.", "It's in PBEsol since we don't run r²SCAN's linear response with spin–orbit coupling."], "caution": "Some of these results are doubtful; see the notes after them.", "values": {"electron_phonon_coupling_lambda": null, "superconducting_temperature_K": null}, "structure": {"origin_choice": 2, "cell": {"a": 4.287, "c": 8.845}, "sites": [["Mg", "4a", 0, 0.75, 0.125], ["Ta", "4b", 0, 0.25, 0.375], ["N", "8e", 0, 0.25, 0.1236]], "relaxed_in": "r²SCAN", "starting_structure": "a calculated one from the Materials Project"}, "ground_state": {"method": "r²SCAN", "program": "dft", "energy_above_hull_meV_per_atom": 72, "magnetic_order": "none"}, "notes_on_the_results": {"notes": ["No value is given. Its phonons are real at the calculated wavevectors but come out imaginary between them, as they do in a crystal that is nearly unstable, or on a mesh that is too coarse. There were 2 runs, in which the phonons' mesh, the k-points and the Fermi surface's mesh stood for supercells of the following widths. At 12, 36 and 97 Å, some phonons came out imaginary between the calculated wavevectors, and λ was 0.79. At 15, 30 and 120 Å, some phonons came out imaginary between the calculated wavevectors, and λ was 0.84. No larger mesh was tried, by our limits on a calculation's memory and time.", "The run's numbers follow all the same. They may be far off.", "The DFT code relaxed the crystal again in PBEsol, where its volume is 0.8% smaller. Linear response gave its harmonic phonons and their coupling to the electrons, with spin–orbit coupling, on a mesh that stands for a supercell 15 Å wide. The electrons' smearing of 0.4 eV, with which the phonons were calculated, can hide a weak charge-density wave. For the sums over the Fermi surface, the phonons and their coupling were interpolated onto a much denser mesh.", "Coupling: λ = 0.84, with 0.21 states per eV per atom at PBEsol's Fermi level. The phonons that couple have a logarithmic mean of 19.7 meV and a root mean square of 32.9 meV, so λ⟨ω²⟩ = 916 meV². That product goes inversely as the mass of the atoms that move, so it weighs light atoms most, and compares the strength of scattering only between crystals of like masses. The highest phonon is 81.8 meV.", "Phonons under 14.5 meV give half of λ. By wavevector, the 35% of the zone that couples most strongly gives half. The three lowest of the 24 branches give 56%. By the atoms that move, Mg gives 0.06, Ta gives 0.61 and N gives 0.17.", "Transition: the isotropic Eliashberg equations give 8.8 K with an assumed repulsion of μ* = 0.13 at the phonons' root mean square energy, 11.0 K with 0.10 and 6.8 K with 0.16. McMillan's formula gives 9.8 K, and Allen and Dynes's 10.3 K.", "The anisotropic equations, which let the gap vary over the Fermi surface as it can in a clean crystal, and follow the density of states away from the Fermi level, give 10.5 K. At a quarter of that temperature, the middle 90% of the states at the Fermi level have gaps of 0.51 to 1.87 meV, a spread of 92% of their mean. They fall into two groups, with about 20% of the states near 0.54 and the rest near 1.77 meV.", "The coupling makes the electrons 1 + λ = 1.84 times as heavy, and with that their heat capacity over the temperature is γ = 3.64 mJ/(mol K²) per formula unit. The bands alone give a plasma energy of E = 5.5 eV and a Fermi speed of v = 0.74 × 10⁶ m/s, in the mean over directions. Without defects, the London penetration depth is then ħc√(1 + λ)/E = 49 nm. Mitrović's fit gives a superconducting gap of Δ = 1.4 meV for the isotropic transition, and so a coherence length of ħv/(πΔ(1 + λ)) = 60.3 nm. The isotropic gap and coherence length may be far off in a crystal with two groups of gaps.", "With an eighth of the points on the mesh for the Fermi surface, λ comes out within 1%, and the transition 0.1 K lower. The full mesh's density of states is within 3% of the converged one. These numbers are from the run at 15, 30 and 120 Å. At q = (0.5, 0, 0.5) in the reciprocal axes of the cell that is given, where a distortion would double the primitive cell, the phonons are merely interpolated, so an instability there could be missed. The usual correction of the interpolated phonons, from a finer mesh of k-points, couldn't be had, so they are interpolated plainly, which can put λ a fifth or more off.", "The remaining notes are on the crystal's structure and ground state.", "Learned potentials relaxed some other structures of this formula and put them higher, and DFT didn't calculate them, so one may still be lower."], "on_the_method": {"known_error": "In our tests on 11 heavy superconductors it gave 0.4 to 3.4 times the measured transition temperatures, and typically 0.8 times. Those runs had passed the checks that this one failed."}}, "run_times": {"this_property": ["PBEsol single point, 2 runs (8 atoms): 4 s (128 k-points) and 4 s (1,024 k-points) on 4 vCPUs.", "PBEsol relaxation (8 atoms, 432 k-points, 5 steps): 14 s on 4 vCPUs (Intel Xeon Platinum 8488C).", "PBEsol+SOC DFPT electron–phonon coupling with its ground state, Boltzmann resistivity and Eliashberg equations, 2 runs (8 atoms): 95 min (256 k-points, 32-point q-mesh, 16,384-point fine k- and q-mesh) and 4.8 h (432 k-points, 16-point q-mesh, 8,192-point fine k- and q-mesh) on 60 vCPUs (Intel Xeon).", "Together these used 381 vCPU-hours."]}}